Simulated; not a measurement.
{"formula": "C12H12N2O3", "space_group": "P-1", "property": "electric field gradients and quadrupole couplings", "method": {"name": "r²SCAN+rVV10", "program": "dft", "known_error": "In our tests on 74 crystals, 83 quadrupole couplings of various elements lay typically 10% from the measured ones, and within 25% four times in five, though small ones can be far off."}, "notes": ["The gradients are for atoms at rest. Vzz is the tensor's principal value of largest size. A coupling is the size of eQVzz/h, for the isotope's tabulated quadrupole moment Q (Stone, IAEA, INDC(NDS)-0833, 2021). A site's number counts its element's sites in the structure's order.", "Our tests had no ²H, and no ¹⁴N in a molecule. Where water or a CH₃, NH₃ or NH₄ group turns, a measured coupling is an average, and can be far smaller."], "caution": "Some of these results are doubtful; see the notes after them.", "values": {"sites": {"C1": {"Vzz_1e21_V_per_m2": 0.67, "asymmetry": 0.18}, "C2": {"Vzz_1e21_V_per_m2": -0.55, "asymmetry": 0.17}, "C3": {"Vzz_1e21_V_per_m2": 4.61, "asymmetry": 0.36}, "C4": {"Vzz_1e21_V_per_m2": 2.97, "asymmetry": 0.03}, "C5": {"Vzz_1e21_V_per_m2": 2.87, "asymmetry": 0.24}, "C6": {"Vzz_1e21_V_per_m2": -0.73, "asymmetry": 0.8}, "C7": {"Vzz_1e21_V_per_m2": 2.75, "asymmetry": 0.29}, "C8": {"Vzz_1e21_V_per_m2": 3.52, "asymmetry": 0.98}, "C9": {"Vzz_1e21_V_per_m2": -2.74, "asymmetry": 0.31}, "C10": {"Vzz_1e21_V_per_m2": 0.95, "asymmetry": 0.54}, "C11": {"Vzz_1e21_V_per_m2": -3.05, "asymmetry": 0.69}, "C12": {"Vzz_1e21_V_per_m2": 2.66, "asymmetry": 0.25}, "H1": {"Vzz_1e21_V_per_m2": 2.89, "asymmetry": 0.09, "isotope": "2H", "quadrupole_coupling_size_MHz": 0.2, "highest_NQR_line_MHz": 0.155}, "H2": {"Vzz_1e21_V_per_m2": 2.74, "asymmetry": 0.02, "isotope": "2H", "quadrupole_coupling_size_MHz": 0.19, "highest_NQR_line_MHz": 0.143}, "H3": {"Vzz_1e21_V_per_m2": 2.87, "asymmetry": 0.06, "isotope": "2H", "quadrupole_coupling_size_MHz": 0.199, "highest_NQR_line_MHz": 0.152}, "H4": {"Vzz_1e21_V_per_m2": 2.69, "asymmetry": 0.02, "isotope": "2H", "quadrupole_coupling_size_MHz": 0.186, "highest_NQR_line_MHz": 0.14}, "H5": {"Vzz_1e21_V_per_m2": 2.9, "asymmetry": 0.07, "isotope": "2H", "quadrupole_coupling_size_MHz": 0.2, "highest_NQR_line_MHz": 0.154}, "H6": {"Vzz_1e21_V_per_m2": 2.73, "asymmetry": 0.01, "isotope": "2H", "quadrupole_coupling_size_MHz": 0.189, "highest_NQR_line_MHz": 0.142}, "H7": {"Vzz_1e21_V_per_m2": 2.88, "asymmetry": 0.06, "isotope": "2H", "quadrupole_coupling_size_MHz": 0.199, "highest_NQR_line_MHz": 0.152}, "H8": {"Vzz_1e21_V_per_m2": 2.76, "asymmetry": 0.03, "isotope": "2H", "quadrupole_coupling_size_MHz": 0.191, "highest_NQR_line_MHz": 0.144}, "H9": {"Vzz_1e21_V_per_m2": 2.71, "asymmetry": 0.02, "isotope": "2H", "quadrupole_coupling_size_MHz": 0.187, "highest_NQR_line_MHz": 0.142}, "H10": {"Vzz_1e21_V_per_m2": 2.7, "asymmetry": 0.06, "isotope": "2H", "quadrupole_coupling_size_MHz": 0.187, "highest_NQR_line_MHz": 0.143}, "H11": {"Vzz_1e21_V_per_m2": 2.91, "asymmetry": 0.23, "isotope": "2H", "quadrupole_coupling_size_MHz": 0.201, "highest_NQR_line_MHz": 0.162}, "H12": {"Vzz_1e21_V_per_m2": 2.81, "asymmetry": 0.06, "isotope": "2H", "quadrupole_coupling_size_MHz": 0.194, "highest_NQR_line_MHz": 0.149}, "O1": {"Vzz_1e21_V_per_m2": -16.1, "asymmetry": 0.19, "isotope": "17O", "quadrupole_coupling_size_MHz": 9.96, "highest_NQR_line_MHz": 2.97}, "O2": {"Vzz_1e21_V_per_m2": -22.3, "asymmetry": 0.63, "isotope": "17O", "quadrupole_coupling_size_MHz": 13.8, "highest_NQR_line_MHz": 3.89}, "O3": {"Vzz_1e21_V_per_m2": -22.1, "asymmetry": 0.68, "isotope": "17O", "quadrupole_coupling_size_MHz": 13.7, "highest_NQR_line_MHz": 3.81}, "N1": {"Vzz_1e21_V_per_m2": -6.72, "asymmetry": 0.53, "Vzz_axis": "at 87° to the line to its nearest atom, an H", "isotope": "14N", "quadrupole_coupling_size_MHz": 3.32, "highest_NQR_line_MHz": 2.94}, "N2": {"Vzz_1e21_V_per_m2": -2.57, "asymmetry": 0.11, "Vzz_axis": "at 61° to its shortest bond (to O)", "isotope": "14N", "quadrupole_coupling_size_MHz": 1.27, "highest_NQR_line_MHz": 0.989}}}, "structure": {"cell": {"a": 7.238, "b": 7.986, "c": 10.129, "alpha": 97.37, "beta": 97.24, "gamma": 115.11}, "sites": [["C", "2i", 0.0331, 0.2749, 0.0918], ["C", "2i", 0.0424, 0.4359, 0.3257], ["C", "2i", 0.0747, 0.6704, 0.8165], ["C", "2i", 0.1418, 0.191, 0.6776], ["C", "2i", 0.1759, 0.2563, 0.8164], ["C", "2i", 0.2141, 0.3822, 0.3734], ["C", "2i", 0.24, 0.0893, 0.6248], ["C", "2i", 0.2407, 0.3199, 0.1295], ["C", "2i", 0.3141, 0.2229, 0.9064], ["C", "2i", 0.3578, 0.4155, 0.2725], ["C", "2i", 0.3808, 0.0632, 0.7159], ["C", "2i", 0.4236, 0.1304, 0.8545], ["H", "2i", 0.0562, 0.803, 1.0087], ["H", "2i", 0.0711, 0.5907, 0.6085], ["H", "2i", 0.0388, 0.223, 0.6095], ["H", "2i", 0.1124, 0.5877, 0.3248], ["H", "2i", 0.1007, 0.3383, 0.8545], ["H", "2i", 0.1454, 0.2328, 0.3792], ["H", "2i", 0.2178, 0.0398, 0.5169], ["H", "2i", 0.3023, 0.4648, 0.4743], ["H", "2i", 0.4405, 0.5672, 0.2747], ["H", "2i", 0.4771, 0.3688, 0.2984], ["H", "2i", 0.4995, 0.2991, 0.0942], ["H", "2i", 0.464, 0.8914, 0.0781], ["O", "2i", 0.2615, 0.707, 0.8506], ["O", "2i", 0.3396, 0.006, 0.2724], ["O", "2i", 0.3991, 0.8384, 0.5585], ["N", "2i", 0.3592, 0.286, 0.047], ["N", "2i", 0.4878, 0.9582, 0.6638]], "relaxed_in": "r²SCAN+rVV10", "starting_structure": "a measured one from the Crystallography Open Database"}, "ground_state": {"method": "r²SCAN+rVV10", "program": "dft", "energy_above_hull_meV_per_atom": 295, "magnetic_order": "none"}, "notes_on_the_results": {"notes": ["By Löwdin's projections, N1's p orbital along the axis of Vzz holds 1.57 electrons, and the two across it 1.24 each on average; N2's p orbital along the axis of Vzz holds 1.13 electrons, and the two across it 1.05 each on average. These counts move charge from anions to cations, so they compare only between sites with like neighbours, and to about 0.03 electron. In our tests such counts followed large changes of a gradient, but not always those of about 10%.", "Where the asymmetry is near 1, Vzz's sign and axis say little.", "The remaining notes are on the crystal's structure and ground state.", "Its volume ends 7% smaller than in the measured structure from which it began. The calculation leaves out thermal and zero-point expansion.", "In our tests on crystals of molecules, so narrow a gap in r²SCAN+rVV10 was typically 25 to 40% narrower than HSE06's, which may itself be too narrow."]}, "run_times": {"this_property": ["r²SCAN+rVV10 single point with electric field gradients (58 atoms, 75 k-points): 23 s on 16 vCPUs (AMD EPYC).", "r²SCAN+rVV10 single point (58 atoms, 75 k-points): 36 s on 16 vCPUs (AMD EPYC).", "Together these used 16 vCPU-minutes."]}}